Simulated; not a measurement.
{"formula": "Ag2HgI4", "space_group": "P-42m", "property": "relaxed structure and formation energy", "method": {"name": "r²SCAN+rVV10", "program": "dft", "known_error": "On compounds with a large volume per atom in our tests, it missed measured formation enthalpies by 0.06 eV per atom and volumes by 1.7% on average. Its competing phases and elements may have used any of our builds. Put on one zero, their energies agreed within 0.13 meV per atom in nine of ten, but about one magnetic run in fifty ended in another state."}, "notes": ["A learned potential took the relaxation's first steps, and DFT finished it. No distortion of lower symmetry was looked for, except any that an order of spins or orbitals brings, so the crystal may be unstable against one.", "The values with spin–orbit coupling rest on a further run, with no atom moved. All the others leave it out.", "The hull is built from a list of measured and predicted phases of these elements, in the same method. Most of those were relaxed by a learned potential and then loosely by DFT, which in a few left the potential's cell as it was.", "In our tests the cohesive energies of 22 transition metals missed by 0.4 eV per atom on average, and a compound carries its elements' errors in proportion.", "The formation energy is relative to fcc Ag, solid Hg and solid I₂.", "r²SCAN+rVV10 puts Cu's and Ag's filled d levels too high, so such a compound's gap is typically 1 to 2 eV too narrow, and can close.", "With spin–orbit coupling a gap in r²SCAN+rVV10 is usually too narrow, so it needn't be nearer the real one than the gap without."], "values": {"formation_energy_eV_per_atom": -0.287, "energy_above_hull_meV_per_atom": 9, "cohesive_energy_eV_per_atom": 2.13, "band_gap_eV": 1.36, "gap_is_direct": true, "least_direct_gap_eV": 1.36, "density_g_per_cm3": 5.98, "volume_Å3_per_atom": 36.64, "magnetic_order": "none", "formation_energy_with_spin_orbit_eV_per_atom": -0.278, "band_gap_with_spin_orbit_eV": 1.14, "least_direct_gap_with_spin_orbit_eV": 1.14, "dimensions_of_bonding": 3, "is_polar": false, "nearest_neighbours_Å": {"Ag–I": 2.82, "Hg–I": 2.83}, "neighbours": {"Ag": "4 I at 2.82 Å [AgI₄ tetrahedron, angles 105 to 117°]", "Hg": "4 I at 2.83 Å [HgI₄ tetrahedron, angles 106 to 117°]", "I": "2 Ag at 2.82 Å and 1 Hg at 2.83 Å"}, "lowest_mixture_of_other_formulas": [{"formula": "AgI", "space_group": "P6_3mc", "share_of_atoms": 0.571, "formation_energy_eV_per_atom": -0.269, "structure_is_from": "the Materials Project"}, {"formula": "HgI2", "space_group": "Cmc2_1", "share_of_atoms": 0.429, "formation_energy_eV_per_atom": -0.332, "structure_is_from": "the Materials Project"}], "energy_above_that_mixture_meV_per_atom": 9}, "measured": ["Measured on Ag2HgI4 (I-4): band gap 2.45 eV (nanostructure, diffuse reflectance).", "Measured on Ag2HgI4 (I-4): density 6.1 g/cm³ (298 K).", "Measured on Ag2HgI4 (I-4): density 5.93 g/cm³.", "Measured: volume 36.41 Å³/atom (diffraction)."], "structure": {"cell": {"a": 6.369, "c": 6.322}, "sites": [["Ag", "2e", 0.5, 0, 0], ["Hg", "1b", 0.5, 0.5, 0.5], ["I", "4n", 0.2319, 0.2319, 0.2668]], "relaxed_in": "r²SCAN+rVV10", "before_relaxation": {"source": "a calculated one from the Materials Project", "space_group": "P-42m", "cell": {"a": 6.479, "c": 6.382}, "sites": [["Ag", "2e", 0.5, 0, 0], ["Hg", "1b", 0.5, 0.5, 0.5], ["I", "4n", 0.237, 0.237, 0.2624]]}}, "notes_on_the_results": {"notes": ["Through its 4 I, Ag shares corners with 4 Ag (Ag–I–Ag 106°) and 4 Hg. Through its 4 I, Hg shares corners with 8 Ag.", "Another structure of this formula, a measured one (COD 1509816) in space group I-4, lies 4 meV per atom below the crystal, which counts as a tie, and has nearly the same volume.", "The relaxed crystal is itself among the listed phases, one from the Materials Project, and the Materials Project or the COD lists a sample in its space group.", "No moments survive from a start with parallel spins.", "The band gap is direct, at Γ."]}, "run_times": {"relaxation_and_ground_state": ["r²SCAN+rVV10 single point, 2 runs (7 atoms, 36 k-points): 9 s and 13 s (spin-polarised) on 4 vCPUs (AMD EPYC).", "r²SCAN+rVV10 relaxation (7 atoms, 36 k-points, 7 steps): 20 s on 4 vCPUs (AMD EPYC).", "r²SCAN+rVV10 relaxation (7 atoms, 150 k-points, 4 steps): 13 s on 16 vCPUs (AMD EPYC).", "r²SCAN+rVV10 single point with band energies, 2 runs (7 atoms, 36 k-points): 9 s (bands at 3 k-points) and 21 s (bands at 46 k-points) on 4 vCPUs (AMD EPYC).", "r²SCAN+rVV10+SOC single point with band energies, 2 runs (7 atoms, 36 k-points): 12 s (with a search for the band edges over many further k-points) and 14 s (bands at 10 k-points) on 16 vCPUs (AMD EPYC).", "Together these used 15 vCPU-minutes."]}}